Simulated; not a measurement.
{"conductor": "TiSi2 (C54)", "space_group": "Fddd", "boundary": "(113) twin boundary", "disorientation_deg": 69, "guest": "C as an interstitial", "series": ["The resistance that guests add to the (113) twin boundary of TiSi2 (C54)", "The resistance that C adds to conductors' grain boundaries"], "method": "Landauer transmission at zero bias between two semi-infinite perfect crystals, from plane-wave PAW DFT in our DFT code, in r²SCAN, PBEsol and LAK (the meta-GGA of Lebeda, Aschebrock and Kümmel), all on one structure. The junction's potential comes from a slab of 129 atoms, with about 15 Å or more of each crystal, k-points that span 38 Å or more, a Gaussian smearing of 0.1 eV and no search for lower electronic states. Each crystal's potential comes from a bulk run of its own. The plane waves fade out smoothly around 390 eV in r²SCAN, 390 eV in PBEsol and 570 eV in LAK. The conductance per area, G, is averaged over the electrons' energies at 300 K, with the atoms at rest, and is summed over 908 inequivalent k-points in r²SCAN, which the program refined. With G₁ and G₂ the perfect crystals' ballistic conductances, the specific resistance is 1/G − (1/G₁ + 1/G₂)/2, a formula that takes the arriving electrons' directions to be randomised. 1 fΩ m² is 10⁻¹⁵ Ω m². Those sizes and methods are of the cell with 2.79 guests per nm². The clean boundary has the same cutoffs, in its own repeat.", "structure_found_by": "The clean boundary is flat, ordered and at 0 K. 7,218 trials on interatomic potentials, ranked by the learned potential PET-MAD, proposed its forms, at the crystal's own composition. r²SCAN relaxed the best in a periodic bicrystal, whose boundaries are about 14 Å apart, and this is the lowest that ended soundly, or the simplest that ties with it. It was then set between two perfect crystals at r²SCAN's lattice, which were held at the offset of that bicrystal's grains, and r²SCAN relaxed the 20 Å between them again, in a slab with about 7 Å or more of each. At 1.4 guests per nm², a learned potential proposed the guest's sites, r²SCAN relaxed 6 of them, and the lowest sound one was taken. Each denser cell starts from that site in a smaller repeat, with no new search, so it needn't be the lowest form at its coverage, and whether it would form wasn't calculated. Every cell was relaxed as a bicrystal with guests at one of its two boundaries, whose grains could part and slide, and then between perfect crystals as the clean one was. The guests are an ordered array, and not a random one. The dilute guest had no moment over 0.1 μB, so no cell has spin.", "tests": "On 15 ordered grain boundaries in 11 conductors, 25 Å of each crystal in the slab changed the resistance by at most 0.5%. Relaxing a region about 10 Å thicker around each of those boundaries changed its resistance by at most 2%. As a second code, SIESTA with TBtrans repeated 200 of our smaller ordered boundaries in PBEsol, on the same structures and by the same formula. Of those, 95 had a guest, and 183 were drawn at random. It gave no result on 2 more. Our DFT code's whole resistance differed from SIESTA's by a median 1.3%, and by at most 20%. In seven null tests, in which the guest was the host's own atom in a shaken supercell, the resistance came within 1.5% of the clean boundary's, and our margin for a real change is twice that. Without the refined run, what the guests add in the main method moved by a median 0.2% of the clean boundary's resistance, and by at most 3%, in 51 cells of 19 cases. A null test at copper's coherent twin was then 3.6% off, so without that run the margin is 7% at a boundary that reflects under a tenth.", "lab_check": "We found no usable measurement of what a known amount of an impurity adds to a boundary's resistance. On elemental metals' clean boundaries this method missed its lab check, as in earlier studies, since real polycrystals resisted up to several times as much.", "the_dilute_site": {"about": "In r²SCAN, PBEsol and RPBE, on r²SCAN's structures, scaled to each method's lattice, at a fixed length and at 0 K. A negative energy favours the boundary over the guest's lowest such site in the bulk. In 20 tests, twice the area moved such an energy by about 0.04 eV on average (3 to 6% of the mean size), and by 0.2 eV at most. The lab check above isn't of these energies.", "sort": "an added atom", "distance_from_the_boundary's_plane_A": 0.48, "segregation_energy_eV": {"r²SCAN": -1.82, "PBEsol": -1.82, "RPBE": -1.78}}, "by_coverage": [{"guests_per_nm2": 1.4, "guests'_spacing_along_their_rows_and_between_those_A": [8.3, 8.6], "doubts": ["Some of these results are doubtful; see the notes after them."], "results": {"r²SCAN": {"specific_resistance_fOhm_m2": 1.84, "conductance_per_fOhm_m2": 0.2854, "perfect_crystal's_ballistic_conductance_per_fOhm_m2": 0.601, "percent_of_channels_reflected": 52.5, "program's_estimate_of_the_k_sum's_error_in_the_conductance_percent": 0.7}, "PBEsol": {"specific_resistance_fOhm_m2": 1.83, "conductance_per_fOhm_m2": 0.2862, "perfect_crystal's_ballistic_conductance_per_fOhm_m2": 0.6, "percent_of_channels_reflected": 52.3, "program's_estimate_of_the_k_sum's_error_in_the_conductance_percent": 0.7}, "LAK": {"specific_resistance_fOhm_m2": 1.82, "conductance_per_fOhm_m2": 0.2874, "perfect_crystal's_ballistic_conductance_per_fOhm_m2": 0.604, "percent_of_channels_reflected": 52.4, "program's_estimate_of_the_k_sum's_error_in_the_conductance_percent": 0.7}}, "clean_boundary's_specific_resistance_fOhm_m2": {"r²SCAN": 1.67, "PBEsol": 1.66, "LAK": 1.66}, "added_resistance_fOhm_m2": {"r²SCAN": 0.17, "PBEsol": 0.17, "LAK": 0.16}, "added_as_percent_of_the_clean": {"r²SCAN": 10, "PBEsol": 10, "LAK": 10}, "agreement": "All 3 methods with a value have it raise the resistance, by 10%.", "in_r²SCAN": {"guest's_neighbours_within_1.25_times_its_shortest_bonds_A": {"Si": [1.88, 1.98], "Ti": [2.03, 2.08, 2.3]}, "widening_over_the_clean_boundary_A": 0.07, "grains'_slide_from_the_start_A": 0.02, "largest_change_in_a_distance_under_3.5_A_from_the_start_A": 0.03, "guest's_Bader_charge_e": -2.25}, "notes_on_the_results": {"doubts": ["In r²SCAN and PBEsol and LAK this cell or the clean one lacks the second, refined self-consistent run, so their difference is less sure."]}}, {"guests_per_nm2": 2.79, "guests'_spacing_along_their_rows_and_between_those_A": [4.8, 7.5], "doubts": ["Some of these results are doubtful; see the notes after them."], "results": {"r²SCAN": {"specific_resistance_fOhm_m2": 1.95, "conductance_per_fOhm_m2": 0.2765, "perfect_crystal's_ballistic_conductance_per_fOhm_m2": 0.6, "percent_of_channels_reflected": 54.0, "program's_estimate_of_the_k_sum's_error_in_the_conductance_percent": 0.6}, "PBEsol": {"specific_resistance_fOhm_m2": 1.92, "conductance_per_fOhm_m2": 0.279, "perfect_crystal's_ballistic_conductance_per_fOhm_m2": 0.6, "percent_of_channels_reflected": 53.5, "program's_estimate_of_the_k_sum's_error_in_the_conductance_percent": 0.6}, "LAK": {"specific_resistance_fOhm_m2": 1.93, "conductance_per_fOhm_m2": 0.2792, "perfect_crystal's_ballistic_conductance_per_fOhm_m2": 0.604, "percent_of_channels_reflected": 53.8, "program's_estimate_of_the_k_sum's_error_in_the_conductance_percent": 0.7}}, "clean_boundary's_specific_resistance_fOhm_m2": {"r²SCAN": 1.67, "PBEsol": 1.66, "LAK": 1.66}, "added_resistance_fOhm_m2": {"r²SCAN": 0.28, "PBEsol": 0.26, "LAK": 0.27}, "added_as_percent_of_the_clean": {"r²SCAN": 17, "PBEsol": 16, "LAK": 16}, "agreement": "All 3 methods with a value have it raise the resistance, by 16% to 17%.", "in_r²SCAN": {"guest's_neighbours_within_1.25_times_its_shortest_bonds_A": {"Si": [1.88, 1.99], "Ti": [2.04, 2.08, 2.32]}, "widening_over_the_clean_boundary_A": 0.13, "grains'_slide_from_the_start_A": 0.05, "largest_change_in_a_distance_under_3.5_A_from_the_start_A": 0.1, "guest's_Bader_charge_e": -2.23}, "notes_on_the_results": {"doubts": ["In r²SCAN and PBEsol and LAK this cell or the clean one lacks the second, refined self-consistent run, so their difference is less sure."]}}], "the_boundary": {"about": "In r²SCAN, for the clean boundary in the periodic bicrystal. A bond joins unlike atoms within 3.47 Å. An atom is disturbed if its neighbours lie, as a root mean square, over a tenth of the shortest bond from their places in either grain.", "lattice_constants_A": [4.779, 8.228, 8.521], "energy_J_m2": 1.369, "excess_volume_A3_per_A2": 0.21, "repeat's_area_A2": 35.8, "the_boundary's_plane_is": "no mirror or glide plane", "disturbed_atoms_per_nm2": 33.5, "net_bonds_missing_per_nm2": 5.6, "shortest_distances_A": {"bicrystal": {"Si–Si": 2.27, "Si–Ti": 2.44, "Ti–Ti": 3.12}, "bulk": {"Si–Si": 2.52, "Si–Ti": 2.55, "Ti–Ti": 3.19}}}, "structure_at_2.79_guests_per_nm2": {"guest's_place_among_the_atoms_between_counted_from_0": 26, "repeat_in_the_plane_A": [[4.7576, 0.0, 0.0], [-1.1574, 7.5218, 0.0]], "lower_crystal": {"fills_the_heights_below_A": 4.008, "vectors_A": [[-4.7576, 0.0, 0.0], [1.1574, -7.5218, 0.0], [-2.3574, 3.4055, 2.3408]], "atoms_A": [["Ti", 4.757, 3.461, 8.982], ["Ti", 5.935, 2.965, 6.056], ["Si", 8.27, 1.915, 2.749], ["Si", 5.958, 3.022, 3.51], ["Si", 8.337, 1.815, 5.266], ["Si", 3.534, 4.114, 6.846]]}, "atoms_between_A": [["Ti", 3.557, 4.172, 4.298], ["Si", 1.135, 0.707, 4.502], ["Si", 1.154, 5.32, 5.088], ["Si", 3.576, 1.815, 5.258], ["Si", 3.602, 6.427, 5.847], ["Ti", 1.181, 2.965, 6.052], ["Ti", 2.359, 0.05, 6.635], ["Si", 3.537, 4.117, 6.851], ["Si", -0.041, 1.201, 7.418], ["Si", 1.221, 5.211, 7.606], ["Si", 2.402, 2.315, 8.179], ["Ti", 3.574, 6.373, 8.388], ["Ti", -0.001, 3.46, 9.006], ["Si", 2.334, 0.004, 9.177], ["Si", 2.343, 4.62, 9.802], ["Si", 0.036, 1.092, 9.931], ["Si", 0.047, 5.722, 10.506], ["Ti", 2.387, 2.264, 10.71], ["Ti", 2.402, 6.841, 11.307], ["Si", -0.003, 3.446, 11.595], ["Si", 1.205, 0.498, 12.073], ["Si", 2.487, 4.404, 12.371], ["Si", 3.711, 1.526, 12.667], ["Ti", -0.024, 5.68, 13.088], ["Si", 2.306, 6.721, 13.752], ["Ti", 1.209, 2.609, 13.826], ["C", 3.772, 6.21, 14.81], ["Si", 3.596, 1.604, 14.936], ["Si", 1.21, 4.83, 15.16], ["Si", 1.183, 0.316, 15.342], ["Ti", 3.621, 4.059, 15.673], ["Ti", 2.486, 6.804, 16.336], ["Si", 1.245, 2.685, 16.507], ["Si", 0.124, 5.644, 17.225], ["Si", 3.545, 1.658, 17.382], ["Si", 2.41, 4.517, 17.89], ["Ti", 1.217, 0.52, 18.045], ["Ti", 0.059, 3.411, 18.692], ["Si", 2.474, 6.858, 18.908], ["Si", 2.428, 2.255, 19.51], ["Si", 0.021, 5.76, 19.696], ["Si", 0.005, 1.15, 20.231], ["Ti", 2.429, 4.62, 20.447], ["Ti", 2.409, 0.005, 21.033], ["Si", 0.075, 3.459, 21.234], ["Si", 3.644, 6.377, 21.835], ["Si", 2.384, 2.36, 22.008], ["Si", 1.205, 5.265, 22.582], ["Ti", 0.028, 1.212, 22.781], ["Ti", 3.608, 4.119, 23.37], ["Si", 2.429, 0.062, 23.579], ["Si", 1.247, 2.969, 24.169], ["Si", 3.585, 6.476, 24.341]], "upper_crystal": {"fills_the_heights_above_A": 24.63, "vectors_A": [[4.7576, 0.0, 0.0], [-1.1574, 7.5218, 0.0], [2.3574, -3.4055, 2.3408]], "atoms_A": [["Ti", -1.152, 4.119, 23.372], ["Ti", -2.331, 4.615, 20.446], ["Si", -4.666, 5.664, 17.14], ["Si", -2.353, 4.558, 17.9], ["Si", -4.732, 5.764, 19.656], ["Si", 0.071, 3.466, 21.236]]}}, "run_times": ["r²SCAN relaxation between two leads, in our DFT code (88 atoms): 13 s on one H200.", "r²SCAN relaxation of a bicrystal and its third vector, in our DFT code, 2 runs (144 to 145 atoms): 177 to 223 s each on 32 vCPUs (AMD EPYC 9755).", "r²SCAN relaxation between two leads, in our DFT code, 2 runs (89 to 177 atoms): 190 to 256 s each on 32 vCPUs (AMD EPYC 9755).", "r²SCAN transmission in our DFT code, 3 runs (128 to 257 atoms): 1,047 to 3,350 s each on 32 vCPUs (AMD EPYC, AMD EPYC 9755).", "PBEsol transmission in our DFT code, 3 runs (128 to 257 atoms): 876 to 5,396 s each on 32 vCPUs (AMD EPYC 9755, Intel Xeon).", "LAK transmission in our DFT code, 3 runs (128 to 257 atoms): 1,350 to 5,135 s each on 32 vCPUs (AMD EPYC, Intel Xeon).", "r²SCAN relaxation of a bicrystal and its third vector, in our DFT code, 2 runs (72 to 73 atoms): 75 to 99 s each on 16 vCPUs (Intel Xeon 6975P-C)."]}